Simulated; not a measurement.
{"formula": "NaIn(AsO4)F", "space_group": "C2/c", "property": "Bader charges", "method": {"name": "r²SCAN, with Bader's analysis of the density", "program": "our DFT code", "known_error": "In our tests on over 100 crystals, our DFT code's and VASP's mean charges of an element differed by 0.01 e in the median, and by about 0.3 e at most, in perchlorates, where our DFT code's match a calculation with all the electrons."}, "notes": ["A Bader charge is not an oxidation state: in a salt it's usually smaller, and in an alloy it also counts how the atoms share the space.", "Our own script averages the atoms' charges, and gives any maximum of the density on a bond between two like atoms of a non-metal or metalloid to those atoms.", "The remaining notes are on the crystal's structure and ground state.", "The gap in r²SCAN is typically 20 to 30% too narrow, by our tests."], "values": {"mean_charges_e": {"Na": 0.9, "In": 2.12, "As": 2.85, "O": -1.27, "F": -0.79}, "mean_basin_volumes_Å3": {"Na": 8.9, "In": 11.2, "As": 7.7, "O": 16.5, "F": 13.6}}, "structure": {"cell": {"a": 6.9, "b": 8.952, "c": 7.708, "beta": 115.66}, "sites": [["Na", "4e", 0, 0.3414, 0.25], ["In", "4a", 0, 0, 0], ["As", "4e", 0, 0.6859, 0.25], ["O", "8f", 0.1203, 0.2078, 0.6427], ["O", "8f", 0.1776, 0.4302, 0.9157], ["F", "4e", 0, 0.0952, 0.25]], "relaxed_in": "r²SCAN", "starting_structure": "a calculated one from the Open Quantum Materials Database"}, "ground_state": {"method": "r²SCAN", "program": "our DFT code", "energy_above_hull_meV_per_atom": 0, "magnetic_order": "none"}, "run_times": {"this_property": ["Our DFT code, r²SCAN single point with Bader charges (16 atoms, 175 k-points): 12 s on 16 vCPUs (Intel Xeon)."]}}